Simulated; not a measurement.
{"formula": "Cs2InBi2", "space_group": "C2/m", "property": "electric field gradients and quadrupole couplings", "method": {"name": "r²SCAN+rVV10", "program": "dft", "known_error": "In our tests on 74 crystals, 83 quadrupole couplings of various elements lay typically 10% from the measured ones, and within 25% four times in five, though small ones can be far off."}, "notes": ["The gradients are for atoms at rest. Vzz is the tensor's principal value of largest size. A coupling is the size of eQVzz/h, for the isotope's tabulated quadrupole moment Q (Stone, IAEA, INDC(NDS)-0833, 2021, and for Bi arXiv:2503.19488). A site's number counts its element's sites in the structure's order. The gradients are calculated with harder PAW data than usual, which can change the gradients at elements other than Bi by about a tenth.", "Spin–orbit coupling is left out, which can move the gradients at and beside In and Bi. In our tests it moved some heavy elements' by next to nothing, and Bi's in Bi₂Se₃ by over half."], "caution": "Some of these results are doubtful; see the notes after them.", "values": {"sites": {"Cs1": {"Vzz_1e21_V_per_m2": 6.37, "asymmetry": 0.25, "isotope": "133Cs", "quadrupole_coupling_size_MHz": 0.529, "highest_NQR_line_MHz": 0.113}, "Cs2": {"Vzz_1e21_V_per_m2": -5.21, "asymmetry": 0.24, "isotope": "133Cs", "quadrupole_coupling_size_MHz": 0.432, "highest_NQR_line_MHz": 0.092}, "In": {"Vzz_1e21_V_per_m2": 2.7, "asymmetry": 0.95, "isotope": "115In", "quadrupole_coupling_size_MHz": 50.4, "highest_NQR_line_MHz": 7.75}, "Bi1": {"Vzz_1e21_V_per_m2": -37.5, "asymmetry": 0.65, "Vzz_axis": "along a", "isotope": "209Bi", "quadrupole_coupling_size_MHz": 383, "highest_NQR_line_MHz": 61.6}, "Bi2": {"Vzz_1e21_V_per_m2": -98.9, "asymmetry": 0.68, "Vzz_axis": "along b", "isotope": "209Bi", "quadrupole_coupling_size_MHz": 1010, "highest_NQR_line_MHz": 162}}}, "structure": {"cell": {"a": 14.656, "b": 5.268, "c": 12.678, "beta": 119.81}, "sites": [["Cs", "4i", 0.0095, 0, 0.1637], ["Cs", "4i", 0.1864, 0, 0.5955], ["In", "4i", 0.2995, 0, 0.146], ["Bi", "4i", 0.3288, 0, 0.9279], ["Bi", "4i", 0.4938, 0, 0.6181]], "relaxed_in": "r²SCAN+rVV10", "starting_structure": "a calculated one from the Alexandria database"}, "ground_state": {"method": "r²SCAN+rVV10", "program": "dft", "energy_above_hull_meV_per_atom": 53, "magnetic_order": "none"}, "notes_on_the_results": {"notes": ["By Löwdin's projections, Bi1's p orbital along the axis of Vzz holds 1.27 electrons, and the two across it 1.07 each on average; Bi2's p orbital along the axis of Vzz holds 1.42 electrons, and the two across it 1.02 each on average. These counts move charge from anions to cations, so they compare only between sites with like neighbours, and to about 0.03 electron. In our tests such counts followed large changes of a gradient, but not always those of about 10%.", "At Cs1, Cs2 and In, a coarser mesh of k-points may change the gradient by up to a quarter, or by 0.04 × 10²¹ V/m² where it is small.", "Where the asymmetry is near 1, Vzz's sign and axis say little.", "The remaining notes are on the crystal's structure and ground state.", "Spin–orbit coupling takes the ground state's density of states at the Fermi level from 0.30 to 0.16 per eV per atom."]}, "run_times": {"this_property": ["r²SCAN+rVV10 single point with electric field gradients, 2 runs (10 atoms, 800 eV cutoff): 3.6 min (480 k-points) and 6.3 min (1,080 k-points) on 16 vCPUs (Intel Xeon).", "r²SCAN+rVV10 single point (10 atoms, 240 k-points): 36 s on 16 vCPUs (Intel Xeon).", "Together these used 2.8 vCPU-hours."]}}